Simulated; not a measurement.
{"formula": "NiCu5Ga2", "space_group": "Pbam", "property": "plasma frequency and Fermi velocity", "method": {"name": "r²SCAN", "program": "The DFT code and BoltzTraP2 26.3.1", "known_error": "In our tests on 28 metals, its plasma frequencies missed the measured ones by 13% in the median and were mostly too high, most of all in the magnets Fe and FeSn, at 1.7 and 2.6 times the measured."}, "notes": ["BoltzTraP2 interpolated the bands from 3402 irreducible k-points. The sums over the Fermi surface are at 300 K, without spin–orbit coupling. The plasma frequency is Drude's, unscreened. All electrons are taken to have one mean free path λ, which isn't calculated. Correlations that make electrons heavier are left out."], "values": {"plasma_frequency_eV": 6.3, "rms_fermi_velocity_1e5_m_per_s": 6.92, "resistivity_times_mean_free_path_1e-16_ohm_m2": 9.14, "lowest_plasma_frequency_eV": 6.07, "highest_plasma_frequency_eV": 6.46, "resistivity_times_mean_free_path_along_best_axis_1e-16_ohm_m2": 9.01, "resistivity_times_mean_free_path_along_worst_axis_1e-16_ohm_m2": 9.28}, "structure": {"cell": {"a": 5.153, "b": 10.323, "c": 3.589}, "sites": [["Ni", "2a", 0, 0, 0], ["Cu", "2c", 0, 0.5, 0], ["Cu", "4g", 0.0135, 0.2516, 0], ["Cu", "4h", 0.2408, 0.6276, 0.5], ["Ga", "4h", 0.2327, 0.8801, 0.5]], "relaxed_in": "r²SCAN", "starting_structure": "a calculated one from the Alexandria database"}, "ground_state": {"method": "r²SCAN", "program": "dft", "energy_above_hull_meV_per_atom": 28, "magnetic_order": "none"}, "notes_on_the_results": {"notes": ["The plasma frequency is 6.46 eV along c, 6.35 along b and 6.07 along a, with a root mean square of 6.30. On their own k-mesh, these sums have 0.38 states per eV and atom at the Fermi level.", "The resistivity times λ is 9.01 × 10⁻¹⁶ Ω m² along c, 9.15 along b and 9.28 along a, with a harmonic mean of 9.14."]}, "run_times": {"this_property": ["r²SCAN single point with band energies, 15 runs (16 atoms, 240 k-points): from 13 s (bands at 88 k-points) to 67 s (bands at 567 k-points) on 16 vCPUs, summing to 9.2 min.", "BoltzTraP2, band interpolation and Boltzmann transport, 4 runs (16 atoms, 8 bands): from 19 s (88 irreducible k-points) to 39 s (1,235 irreducible k-points) on 4 vCPUs (AMD EPYC), summing to 1.7 min.", "BoltzTraP2, band interpolation and Boltzmann transport (16 atoms, 8 bands, 3,402 irreducible k-points): 50 s on 32 vCPUs (Intel Xeon).", "Together these used 3.0 vCPU-hours."]}}